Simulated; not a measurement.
{"formula": "BaPt5Ga2", "space_group": "Immm", "property": "orbital make-up of the electronic states", "method": {"name": "r²SCAN, with Löwdin's projections of the states", "program": "our DFT code", "known_error": "In our tests on 61 crystals, our DFT code and VASP agreed within 0.05 eV on a centre and 1 point on a share nine times in ten, but another choice of orbitals often changes a share by 10 to 60% of itself, and typically moves a centre by 0.1 eV, or by 0.3 for an early metal's d and 0.7 for a metal's p."}, "notes": ["Our DFT code projects the states on free atoms' orbitals, made orthogonal by Löwdin's method, and our own script averages over energy, so counts and shares are approximate.", "A shell's centre is the mean energy of the middle 80% of its filled states, over all its element's atoms, and its marks are the means around their 10% and 90% points. Its count includes its share of the bonds, so a formally empty shell has one too.", "Energies are from the Fermi level, and states are counted down to −12 eV, or −17 for Ba 5p, Ga 4s and Ga 4p. A shell may have gaps between its marks, so its centre is a mean and needn't be a level. Weight in a distant band can pull a mark far out, and the centre too.", "Densities of states are of both spins, and are converged to about 5%, except beside narrow peaks and in dips. Those at the Fermi level are averaged over about 0.1 eV, so beside a steep edge they take in its tail.", "The rest of the states lies in shells that aren't named, such as most elements' outer s, or in no orbital, as between the atoms. Most metals' empty p shells aren't projected on, so their neighbours' counts and shares take in part of that weight.", "The empty d shell of Ba is projected on for the shares, and not for the counts.", "The d shell of Ba is wide enough to take in part of the neighbours' states, so its weight at the Fermi level can be too high.", "These states are calculated without spin–orbit coupling, which would split Ba 5p and Pt 5d."], "structure": {"cell": {"a": 4.015, "b": 7.209, "c": 10.157}, "sites": [["Ba", "2a", 0, 0, 0], ["Pt", "2d", 0.5, 0, 0.5], ["Pt", "8l", 0, 0.1927, 0.3507], ["Ga", "4j", 0.5, 0, 0.2597]], "relaxed_in": "r²SCAN", "starting_structure": "a calculated one from the Alexandria database"}, "values": {"filled_shells": {"Ba 5p": {"electrons_per_atom": 5.9, "centre_eV": -13.15, "lower_mark_eV": -13.5, "upper_mark_eV": -11.5}, "Pt 5d": {"electrons_per_atom": 9.1, "centre_eV": -3.17, "lower_mark_eV": -5.3, "upper_mark_eV": -1.4}, "Ga 4s": {"electrons_per_atom": 1.3, "centre_eV": -7.16, "lower_mark_eV": -9.4, "upper_mark_eV": -1.4}, "Ga 4p": {"electrons_per_atom": 2.2, "centre_eV": -4.29, "lower_mark_eV": -7.5, "upper_mark_eV": -1.3}}, "states_at_the_fermi_level_per_eV_per_atom": 0.3, "mean_states_per_eV_per_atom_in_ranges_from_the_fermi_level": {"−1.5 to 0 eV": 0.54, "−0.3 to 0 eV": 0.3, "0 to 0.3 eV": 0.32, "0 to 1.5 eV": 0.41}, "shares_at_the_fermi_level_percent": {"Pt 5d": 51, "Ga 4p": 19, "Ba 5d": 10, "Ga 4s": 5, "the rest": 15}, "states_at_the_fermi_level_per_eV_per_atom_of_its_element": {"Ba 5d": 0.23, "Pt 5d": 0.24, "Ga 4s": 0.064, "Ga 4p": 0.23}}, "ground_state": {"method": "r²SCAN", "program": "our DFT code", "energy_above_hull_meV_per_atom": 53, "magnetic_order": "none"}, "notes_on_the_results": {"notes": ["Within 1.5 eV of the Fermi level the density of states, per eV and atom and averaged over about 0.1 eV, is highest (1.25) at the lower end of that range. Within 1.5 eV of the Fermi level it is lowest (0.28) at −0.35 eV."]}, "run_times": {"this_property": ["Our DFT code, r²SCAN single point with density of states, 2 runs (8 atoms, 10×10×10 k-mesh, 19×19×19 k-mesh for the density of states): 58 to 63 s each on 16 vCPUs (AMD EPYC).", "Of these, the runs added for the analysis of the shells (methods run: r²SCAN) used 15 vCPU-minutes.", "Of these, the runs added for the analysis of the Fermi level (methods run: r²SCAN) used 17 vCPU-minutes.", "A calculation may also rest on runs that weren't added for it."]}}